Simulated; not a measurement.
{"formula": "PbZrO3", "space_group": "Pbam", "property": "point defect", "of": {"defect": "Fe on Zr's site"}, "method": {"name": "r²SCAN supercell at one k-point, searched from several starting structures in PBEsol, relaxed in VASP, given its energies by single points in our DFT code, corrected for its size, and set against HSE06's band edges, with VASP's changes of energy in a larger supercell of 160 atoms", "program": "VASP 6.6.1 for the supercells' structures, with our DFT code for their energies, our DFT code for the band edges and the permittivity, and pydefect 0.10.1 for the correction", "known_error": "Twenty-nine levels of Ti to Cu, nearly all in tetrahedral semiconductors, were 0.2 eV from measured ones on average, but both in gaps of over 3.5 eV were 0.8 too high; formation energies were 0.5 eV off for Schottky and Frenkel pairs, nearly all in halides, and a like calculation of neutral oxygen vacancies was 0.8 eV off; those tests had no larger supercell. All those tests but the oxygen vacancies' had VASP's energies for the supercells, and not our DFT code's. The cells weren't relaxed again in our DFT code, which would usually change the energies only slightly. A capture's relaxation and emission peak are more sensitive to that."}, "notes": ["Charges from +4 to −4 were calculated, in a supercell of 80 atoms whose images lie 10.1 Å apart. There, at one mean-value k-point, away from Γ, VASP relaxed 121 defect structures with PBEsol, and then, with r²SCAN, the best at each charge that the defect held. A relaxation stops, often at its first step in the second functional, once it is predicted to gain under 4 meV more in the first or 8 meV in the second, and that gain is counted. One that runs out of steps may have up to 50 meV left. The size correction (after Kumagai and Oba) uses a static permittivity of 45 to 153 by axis.", "Where Fe has a partly filled d or f shell, its levels are less sure, since r²SCAN misplaces such a shell.", "The remaining notes are on the crystal's structure and ground state.", "The gap in r²SCAN is typically 20 to 30% too narrow, by our tests.", "With spin–orbit coupling a gap in r²SCAN is usually too narrow, so it needn't be nearer the real one than the gap without."], "caution": "Some of these results are doubtful; see the notes after them.", "values": {"host_band_gap_eV": 3.86, "stable_charges": [1, 0, -1, -2], "further_charges_may_be_stable": true, "transition_levels": [{"charges": "+1/0", "above_valence_band_eV": 0.73, "below_conduction_band_eV": 3.12}, {"charges": "0/-1", "above_valence_band_eV": 0.91, "below_conduction_band_eV": 2.95}, {"charges": "-1/-2", "above_valence_band_eV": 2.87, "below_conduction_band_eV": 0.99}], "formation_energy_with_fermi_level_at_valence_band_top_eV": {"+1": 0.31, "0": 1.04, "-1": 1.95, "-2": 4.82}, "formation_energy_with_fermi_level_in_mid_gap_eV": 0.02, "growth_for_these_energies": {"favours_the_defect": "most", "chemical_potentials_from_elements_at_0_K_eV": {"Fe": -2.57, "Zr": -9.03}, "in_equilibrium_with": ["the phases into which the crystal would decompose, in its place", "O₂ gas at 1000 K and 1 bar", "solid ZrO₂ from the Materials Project", "solid Fe₂O₃ from the Materials Project"]}, "unpaired_electrons": {"+1": 3, "0": 4, "-1": 5, "-2": 4}, "capture_of_a_carrier": {"charge_before": -2, "captures": "hole", "zero_phonon_line_eV": 2.86, "relaxation_energy_eV": 0.87, "mean_phonon_energy_meV": 63, "huang_rhys_factor": null, "classical_barrier_to_nonradiative_capture_eV": 1.13, "emission_peak_if_radiative_eV": 1.99, "emission_width_at_300_K_eV": 0.6}}, "structure": {"cell": {"a": 5.917, "b": 11.825, "c": 8.221}, "sites": [["Pb", "4g", 0.2027, 0.1302, 0], ["Pb", "4h", 0.1936, 0.1243, 0.5], ["Zr", "8i", 0.2397, 0.3762, 0.2504], ["O", "4e", 0, 0, 0.2964], ["O", "4f", 0, 0.5, 0.269], ["O", "4g", 0.1987, 0.9031, 0], ["O", "4h", 0.2233, 0.8444, 0.5], ["O", "8i", 0.0328, 0.2383, 0.2205]], "relaxed_in": "r²SCAN", "starting_structure": "a measured one from the Crystallography Open Database"}, "ground_state": {"method": "r²SCAN", "program": "our DFT code", "energy_above_hull_meV_per_atom": 34, "magnetic_order": "none"}, "notes_on_the_results": {"notes": ["Aligned by the mean electrostatic potential, HSE06's valence-band top lies 0.44 eV below r²SCAN's, and its conduction-band bottom 0.14 eV above r²SCAN's, whose gap is 3.27 eV with the supercell's settings. These values leave out spin–orbit coupling, which narrows the ground state's gap by 0.29 eV. Unless it is said below, a deep level stays put while those edges move, so its depth changes by that edge's shift.", "The formation energies and levels are from single points in our DFT code with r²SCAN, at the same k-point, on the structures that VASP relaxed: the perfect cell's and the defect's at charges of +4, +3, +2, +1, 0, −1, −2, −3 and −4. The elements' energies are our DFT code's too, as the chemical potentials are. The structures, the spins, the orbitals that decide which states count, the changes in the larger supercell and the relaxation that follows a capture are VASP's. So are r²SCAN's own gap and band edges above, and the energy by which the perfect crystal traps a carrier, which therefore compares only roughly with the energies here.", "With r²SCAN, VASP also relaxed the states that are stable or nearly so in a larger supercell, of 160 atoms whose images lie 14.4 Å apart, and corrected them likewise. That changed their energies by +0.02 eV at +4, +0.12 eV at +3, +0.03 eV at +2, +0.07 eV at +1, +0.07 eV at 0, −0.02 eV at −1, −0.01 eV at −2, −0.06 eV at −3 and −0.09 eV at −4. The results include those changes, while the structures, the relaxation that follows a capture and any other state's energy are the first cell's. Counting from the valence-band top, the first cell alone gave (+3/+1) at 0.53 eV; (+1/0) at 0.74 eV; (0/−1) at 0.99 eV; (−1/−2) at 2.86 eV; (−2/−4) at 3.76 eV. Not all of that is settled.", "At a charge of −2, with four unpaired electrons and 92% of the atoms' spin on one Fe, it has 6 O at 2.00 to 2.25 Å, where Zr had 6 O at 2.04 to 2.21 Å. At a charge of −1, with five unpaired electrons and 85% of the atoms' spin on one Fe, it has 6 O at 1.94 to 2.31 Å, where Zr had 6 O at 2.04 to 2.21 Å. At a charge of 0, with four unpaired electrons and 86% of the atoms' spin on one Fe, it has 6 O at 1.83 to 2.38 Å, where Zr had 6 O at 2.04 to 2.21 Å. At a charge of −4, with four unpaired electrons and 91% of the atoms' spin on one Fe, it has 6 O at 2.03 to 2.31 Å, where Zr had 6 O at 2.04 to 2.21 Å, and lies 0.3 Å off the site, and one O atom has moved 1.3 Å off its site. At a charge of +1, with three unpaired electrons and 83% of the atoms' spin on one Fe, it has 6 O at 1.82 to 2.09 Å, where Zr had 6 O at 2.04 to 2.21 Å.", "These energies put the crystal 34 meV per atom above its competing phases of other formulas, so it is taken as level with them, which narrows the chemical potentials' range or fixes them.", "At a charge of −2 the defect can capture a hole from the valence-band top, which frees 2.86 eV. The atoms then move, by 4.1 amu^½ Å in mass-weighted distance, and give 0.87 eV to phonons, so the emission peaks at 1.99 eV. Of that relaxation, 0.31 eV is the correction for the cell's size, mostly for the ions' polarisation beyond it. The motion and its forces are only those within the cell. By the forces that set off that motion, the phonons' mean energy is 63 meV, and so the Huang–Rhys factor is 14. That makes the band 0.55 eV wide at half its height in the cold, and 0.60 eV at 300 K. The two states' parabolas cross 1.1 eV up, which is the classical barrier to capture without light. Any error in HSE06's gap passes into these energies. Stiff modes rule the phonons' mean energy, and far softer ones the atoms' motion, so that Huang–Rhys factor can't be trusted. This isn't the light of a transition within Fe's own d or f shells, which wasn't calculated. The hole is taken from its band's edge, though by this method it first traps itself in this crystal, by perhaps 0.29 eV, which would lower the zero-phonon line by as much. In our tests in GaN, this method's emission peaks were 0.15 to 0.9 eV too low.", "The last two holes at a charge of +3 were also put into the perfect crystal, in the first supercell, with their distortion, and relaxed as the defect was. That test has VASP's energies. Their level there is 0.43 eV above the valence-band top. The defect's own level can't be set directly against that, since its size correction puts the whole charge at the guest. With the guest and the pair corrected as two point charges instead, the defect binds each hole 0.06 eV more deeply than the perfect crystal does. The crystal may also hold a deeper pair of another kind, which wasn't sought. The last two electrons at a charge of −4 were also put into the perfect crystal, in the first supercell, with their distortion, and relaxed as the defect was. That test has VASP's energies. Their level there is 3.70 eV above the valence-band top. The defect's own level can't be set directly against that, since its size correction puts the whole charge at the guest. With the guest and the pair corrected as two point charges instead, the defect binds each electron 0.05 eV less deeply than the perfect crystal does. The crystal may also hold a deeper pair of another kind, which wasn't sought.", "At a charge of +3 the last two holes are bound hardly more deeply, if at all, than a pair that the perfect crystal holds by itself. So they may well be the host's, and that charge isn't counted. At a charge of −4 the last two electrons are bound hardly more deeply, if at all, than a pair that the perfect crystal holds by itself. So they may well be the host's, and that charge isn't counted. Whether a charge more positive than +1 is stable isn't known, since that turns on an energy that this method can't give. Whether a charge more negative than −2 is stable isn't known, since that turns on an energy that this method can't give.", "These numbers aren't settled, and are only for information. With the Fermi level at the valence-band top, the formation energy came out at −0.43 eV at a charge of +4, −0.70 eV at +3, 1.47 eV at +2, 8.77 eV at −3 and 12.24 eV at −4. Counted from the valence-band top, the runs put the level (+3/+1) at 0.50 eV and the level (−2/−4) at 3.71 eV.", "O₂ is taken as no richer than at 1000 K and 1 bar, and all else is at 0 K. With the Fermi level less than 1.91 eV below the conduction-band bottom its energy is below zero, so it would form until it had pushed the Fermi level back.", "The charge 0 is stable by only 0.09 eV, which is within this method's error, so it may not be stable at all. Only the nearest neighbours are listed, so longer bonds may be left out. In such a compound of Pb, HSE06's gap may be too wide as well as too narrow, and the levels' depths err with it. The edges' error also passes into the formation energies of charged states, and of those with a shallow or localised carrier.", "The remaining notes are on the crystal's structure and ground state.", "The ground state's band edges weren't searched for again with spin–orbit coupling, so its gap with that may be too wide."]}, "run_times": {"this_property": ["Our DFT code, r²SCAN single point, 11 runs: from 17 s (40 atoms, 16 k-points) to 2.8 min (80 atoms, 1 k-point, charged cell) on 4 vCPUs, summing to 22 min.", "Our DFT code, HSE06 single point with band energies (40 atoms, 18 k-points, bands at 5 k-points): 3.3 min on 32 vCPUs (AMD EPYC).", "Our DFT code, r²SCAN single point with band energies (40 atoms, 32 k-points, bands at 4 k-points): 9 s on 16 vCPUs (AMD EPYC).", "Our DFT code, r²SCAN DFPT Γ-point phonons, permittivity and Born charges with their ground state (40 atoms, 16 k-points, further k-points of its own for the field's response): 2.6 min on 16 vCPUs (AMD EPYC).", "Our DFT code, r²SCAN DFPT Γ-point phonons with their ground state (40 atoms, 72 k-points): 5.9 min on 16 vCPUs (AMD EPYC).", "pydefect, finite-size charge corrections, 124 runs: 2 to 5 s each on 4 vCPUs, summing to 5.2 min.", "Its runs, timed or not, include those on the perfect crystal, and any on an element, but not those behind its hull of competing phases."]}}